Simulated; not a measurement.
{"formula": "ZrCr2", "space_group": "Cmcm", "property": "Raman spectrum", "method": {"name": "harmonic modes at Γ, from force constants by displacements in r²SCAN", "program": "The DFT code, with our own scripts for the modes and their symmetries", "known_error": "In our tests on 8 metals, half of 23 measured Raman lines were met within 2.1%, but three were 13 to 15% off."}, "notes": ["The lines' areas aren't calculated.", "Scattering by magnons is left out.", "The k-points can move a metal's low modes far: in our tests a denser mesh raised one by half in one metal, and made a large imaginary one real in another.", "The remaining notes are on the crystal's structure and ground state.", "A real form can lie above another if it is made at high pressure or temperature. DFT can also misrank two forms, as r²SCAN puts rutile above anatase, and hcp Co above bcc.", "r²SCAN puts the magnetic metals Cr, Fe and Co too low in energy beside many of their compounds, so one that has been made can seem unstable, most of all where that element is among its competing phases.", "r²SCAN can give a metal moments that are too large, or that the real one lacks, and can choose the wrong order.", "r²SCAN's large moments on Cr made several metals' volumes over 5% too large in our tests."], "caution": "Some of these results are doubtful; see the notes after them.", "values": {"lines_allowed_by_symmetry": 15, "strongest_line_cm-1": null, "strongest_line_percent_of_area": null, "strongest_line_efficiency_1e-9_per_cm_per_sr": null, "total_efficiency_1e-9_per_cm_per_sr": null, "lines": [{"frequency_cm-1": 97, "symmetry": "Ag", "kinetic_energy_and_motion": "Cr 84%, Zr 16%"}, {"frequency_cm-1": 113, "symmetry": "B1g", "kinetic_energy_and_motion": "Cr 85%"}, {"frequency_cm-1": 134, "symmetry": "B3g", "kinetic_energy_and_motion": "Zr 98%"}, {"frequency_cm-1": 149, "symmetry": "B1g", "kinetic_energy_and_motion": "Zr 61%, Cr 39%"}, {"frequency_cm-1": 161, "symmetry": "Ag", "kinetic_energy_and_motion": "Zr 98%"}, {"frequency_cm-1": 163, "symmetry": "B2g", "kinetic_energy_and_motion": "Zr 80%, Cr 20%"}, {"frequency_cm-1": 173, "symmetry": "B3g", "kinetic_energy_and_motion": "Zr 99%"}, {"frequency_cm-1": 177, "symmetry": "B2g", "kinetic_energy_and_motion": "Cr 80%, Zr 20%"}, {"frequency_cm-1": 179, "symmetry": "Ag", "kinetic_energy_and_motion": "Zr 76%, Cr 24%"}, {"frequency_cm-1": 184, "symmetry": "B1g", "kinetic_energy_and_motion": "Cr 81%, Zr 19%"}, {"frequency_cm-1": 185, "symmetry": "B3g", "kinetic_energy_and_motion": "Cr 98%"}, {"frequency_cm-1": 208, "symmetry": "B3g", "kinetic_energy_and_motion": "Cr 99%"}, {"frequency_cm-1": 212, "symmetry": "B1g", "kinetic_energy_and_motion": "Cr 94%"}, {"frequency_cm-1": 234, "symmetry": "Ag", "kinetic_energy_and_motion": "Cr 90%"}, {"frequency_cm-1": 299, "symmetry": "Ag", "kinetic_energy_and_motion": "Cr 99%"}], "optical_modes_by_where_symmetry_allows_them": {"Raman": "5Ag + 4B1g + 2B2g + 4B3g", "infrared": "5B1u + 6B2u + 4B3u", "neither Raman nor infrared": "3Au"}}, "structure": {"cell": {"a": 5.4, "b": 8.618, "c": 8.578}, "sites": [["Zr", "8f", 0, 0.3322, 0.0627], ["Cr", "4a", 0, 0, 0], ["Cr", "4c", 0, 0.8193, 0.25], ["Cr", "8g", 0.2493, 0.077, 0.25]], "relaxed_in": "r²SCAN", "starting_structure": "a measured one from the Crystallography Open Database"}, "ground_state": {"method": "r²SCAN", "program": "dft", "energy_above_hull_meV_per_atom": 135, "magnetic_order": "ferrimagnetic"}, "notes_on_the_results": {"notes": ["In r²SCAN the crystal has no gap, so any laser would be in resonance.", "A separate calculation of its harmonic spectrum, by frozen waves, found no imaginary mode at its own wavevectors.", "The remaining notes are on the crystal's structure and ground state.", "Its volume ends 7% larger than in the measured structure from which it began, which is beyond the usual error.", "The crystal's relaxation began in space group P6_3/mmc with 12 atoms in the primitive cell, and didn't keep that symmetry.", "Another structure of this formula, one from the Materials Project in space group I4_1/amd, lies 16 meV per atom below the crystal.", "A non-collinear magnetic order, of which none was calculated, is likely to be lower."]}, "run_times": {"this_property": ["r²SCAN finite-difference Γ-point phonons with their ground state (12 atoms, 500 k-points, spin-polarised): 16 min on 16 vCPUs (Intel Xeon)."]}}